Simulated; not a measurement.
{"formula": "HfTi2Mn", "space_group": "Immm", "property": "surface energy and work function", "of": {"face": "(0 1 1)", "terminations": ["Ti, with Mn at 0.87 Å beneath it as cut", "Hf, with Ti at 1.19 Å beneath it as cut"]}, "method": {"name": "r²SCAN on a slab", "program": "dft", "known_error": "In our r²SCAN tests, work functions were 0.2 eV too low on average and up to 0.7 (37 faces of 16 crystals), and five elements' mean surface energies within 21% of measurement; compounds' are untested."}, "notes": ["The slab has no spin, so any moment that Mn would take up at the face is left out.", "The surface stress is rough: in our test on one face of a metal, it went from 0.8 to 1.9 N/m with the mesh and the thickness.", "The cut breaks 25.0 Hf–Ti (3.01 to 3.09 Å), 12.5 Hf–Mn (2.77 Å) and 12.5 Ti–Ti (2.86 Å) bonds per nm², for the two new faces together.", "The slab's two sides differ, so its energy and stress are their means, and any pair of numbers is in the order of the terminations.", "The slab is bare and stoichiometric. A learned potential (PET-OMat) chose its cut and starting positions, from which r²SCAN relaxed it, with its middle held. A reconstruction may have been missed, and no other thickness was tried.", "The values leave out spin–orbit coupling."], "structure": {"cell": {"a": 3.103, "b": 4.584, "c": 9.245}, "sites": [["Hf", "2a", 0, 0, 0], ["Ti", "4j", 0.5, 0, 0.2892], ["Mn", "2c", 0.5, 0.5, 0]], "relaxed_in": "r²SCAN", "starting_structure": "a calculated one from the Alexandria database", "slab": {"atoms": 16, "thickness_A": 16.4, "surface_cell": {"a": 3.1, "b": 5.39, "gamma": 73.3}}}, "values": {"mean_surface_energy_J_per_m2": 2.35, "work_function_eV": [3.3, 3.51], "mean_tensile_surface_stress_averaged_over_directions_N_per_m": 2.1, "outer_atoms_move_out_from_slab_middle_A": [{"Ti": 0.01}, {"Hf": -0.19}]}, "ground_state": {"method": "r²SCAN", "program": "dft", "energy_above_hull_meV_per_atom": 21, "magnetic_order": "none"}, "notes_on_the_results": {"notes": ["Another cut of this face gives 2.45 J/m²."]}, "run_times": {"this_property": ["The learned potential PET-OMat, first guess at the structure, which DFT may not use (4 atoms): 12 s on 4 vCPUs (AMD EPYC).", "The learned potential PET-OMat, screening and relaxations of candidate slabs, 3 runs (at most 112 atoms): from 28 s (1 face) to 1.9 min (13 faces) on 16 vCPUs (AMD EPYC), summing to 2.9 min.", "r²SCAN relaxation in a fixed cell, 4 runs (cell with vacuum): from 15 s (12 atoms, 96 k-points, 4 steps) to 81 s (32 atoms, 48 k-points, 6 steps) on 16 vCPUs (AMD EPYC), summing to 3.2 min.", "r²SCAN single point, 5 runs: from 16 s (12 atoms, 216 k-points, cell with vacuum) to 83 s (32 atoms, 108 k-points, cell with vacuum) on 16 vCPUs, summing to 4.1 min.", "r²SCAN single point, 3 runs (4 atoms): from 52 s (3,132 k-points) to 2.0 min (3,240 k-points) on 4 vCPUs, summing to 4.9 min.", "Together these used 3.1 vCPU-hours.", "These runs were for 4 cuts of its faces together."]}}